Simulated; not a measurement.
{"formula": "TaNiPdPt", "space_group": "I-4m2", "property": "relaxed structure and formation energy", "method": {"name": "r²SCAN", "program": "dft", "known_error": "On alloys and other crystals with few anions or none in our tests, it missed measured formation enthalpies by 0.05 eV per atom and volumes by 1.5% on average. Its competing phases and elements may have used any of our builds. Put on one zero, their energies agreed within 0.13 meV per atom in nine of ten, but about one magnetic run in fifty ended in another state."}, "notes": ["A learned potential took the relaxation's first steps, and DFT finished it. No distortion of lower symmetry was looked for, except any that an order of spins or orbitals brings, so the crystal may be unstable against one.", "The values with spin–orbit coupling rest on a further run, with no atom moved. All the others leave it out.", "The hull is built from a list of measured and predicted phases of these elements, in the same method. Most of those were relaxed by a learned potential and then loosely by DFT, which in a few left the potential's cell as it was.", "In our tests the cohesive energies of 22 transition metals missed by 0.4 eV per atom on average, and a compound carries its elements' errors in proportion.", "The states at the Fermi level are averaged over about 0.1 eV.", "Our list of phases has no other structure of this formula, so none was compared."], "structure": {"cell": {"a": 3.835, "c": 7.799}, "sites": [["Ta", "2a", 0, 0, 0], ["Ni", "2b", 0, 0, 0.5], ["Pd", "2c", 0, 0.5, 0.25], ["Pt", "2d", 0, 0.5, 0.75]], "relaxed_in": "r²SCAN", "before_relaxation": {"source": "a calculated one from the Alexandria database", "space_group": "I-4m2", "cell": {"a": 3.87, "c": 7.872}, "sites": [["Ta", "2a", 0, 0, 0], ["Ni", "2b", 0, 0, 0.5], ["Pd", "2c", 0, 0.5, 0.25], ["Pt", "2d", 0, 0.5, 0.75]]}}, "values": {"formation_energy_eV_per_atom": -0.549, "energy_above_hull_meV_per_atom": 26, "cohesive_energy_eV_per_atom": 6.15, "band_gap_eV": 0.0, "states_at_fermi_level_per_eV_per_atom": 0.37, "unenhanced_sommerfeld_coefficient_mJ_per_K2_per_mol_of_atoms": 0.87, "density_g_per_cm3": 15.67, "volume_Å3_per_atom": 14.34, "magnetic_order": "none", "formation_energy_with_spin_orbit_eV_per_atom": -0.55, "band_gap_with_spin_orbit_eV": 0.0, "states_at_fermi_level_with_spin_orbit_per_eV_per_atom": 0.38, "dimensions_of_bonding": 3, "is_polar": false, "nearest_neighbours_Å": {"Pd–Pt": 2.71, "Ta–Ni": 2.71}, "neighbours": {"Ta": "4 Ni at 2.71 Å, 4 Pd at 2.73 Å and 4 Pt at 2.73 Å [cuboctahedron]", "Ni": "4 Ta at 2.71 Å, 4 Pd at 2.73 Å and 4 Pt at 2.73 Å [cuboctahedron]", "Pd": "4 Pt at 2.71 Å, 4 Ta at 2.73 Å and 4 Ni at 2.73 Å [cuboctahedron]", "Pt": "4 Pd at 2.71 Å, 4 Ta at 2.73 Å and 4 Ni at 2.73 Å [cuboctahedron]"}, "shortest_distances_of_other_pairs_Å": {"Ta–Ta": 3.84, "Ni–Ni": 3.84, "Pd–Pd": 3.84, "Pt–Pt": 3.84}, "lowest_mixture_of_other_formulas": [{"formula": "TaNi2Pt", "space_group": "Pmn2_1", "share_of_atoms": 0.5, "formation_energy_eV_per_atom": -0.537, "structure_is_from": "our own calculations"}, {"formula": "TaPd2Pt", "space_group": "I-4m2", "share_of_atoms": 0.5, "formation_energy_eV_per_atom": -0.613, "structure_is_by_analogy": true}], "energy_above_that_mixture_meV_per_atom": 26}, "notes_on_the_results": {"notes": ["The formation energy is relative to bcc Ta, ferromagnetic fcc Ni, fcc Pd (ferromagnetic in r²SCAN, unlike the real metal; the moments lower that metal by about 10 meV per Pd atom) and fcc Pt.", "No lower state came from starting with parallel or opposed spins."]}, "run_times": {"relaxation_and_ground_state": ["The learned potential PET-OMat, first guess at the structure, which DFT may not use (4 atoms): 8 s on 4 vCPUs (Intel Xeon).", "r²SCAN single point, 8 runs: from 6 s (4 atoms, 147 k-points, spin-polarised) to 31 s (8 atoms, 300 k-points, spin-polarised, light settings) on 4 vCPUs (AMD EPYC), summing to 1.9 min.", "r²SCAN relaxation (4 atoms, 800 k-points, 5 steps): 14 s on 4 vCPUs (AMD EPYC).", "r²SCAN relaxation (4 atoms, 3,456 k-points, 4 steps): 11 s on 16 vCPUs (AMD EPYC).", "r²SCAN single point with band energies (4 atoms, 800 k-points, bands at 301 k-points): 18 s on 4 vCPUs (AMD EPYC).", "r²SCAN single point with density of states (4 atoms, 15×15×15 k-mesh): 23 s on 4 vCPUs (AMD EPYC).", "r²SCAN+SOC single point with density of states (4 atoms, 15×15×15 k-mesh): 30 s on 16 vCPUs (AMD EPYC).", "Together these used 23 vCPU-minutes."]}}